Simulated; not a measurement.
{"formula": "Nb6Mn5Ru", "space_group": "Immm", "property": "electric field gradients and quadrupole couplings", "method": {"name": "r²SCAN", "program": "dft", "known_error": "In our tests on 74 crystals, 83 quadrupole couplings of various elements lay typically 10% from the measured ones, and within 25% four times in five, though small ones can be far off."}, "notes": ["The gradients are for atoms at rest. Vzz is the tensor's principal value of largest size. A coupling is the size of eQVzz/h, for the isotope's tabulated quadrupole moment Q (Stone, IAEA, INDC(NDS)-0833, 2021). A site's number counts its element's sites in the structure's order."], "caution": "Some of these results are doubtful; see the notes after them.", "structure": {"cell": {"a": 4.345, "b": 6.145, "c": 13.02}, "sites": [["Nb", "4g", 0, 0.2438, 0], ["Nb", "8l", 0, 0.2529, 0.3306], ["Mn", "2b", 0, 0.5, 0.5], ["Mn", "4i", 0, 0, 0.1665], ["Mn", "4j", 0.5, 0, 0.3334], ["Ru", "2c", 0.5, 0.5, 0]], "relaxed_in": "r²SCAN", "starting_structure": "a calculated one from the Alexandria database"}, "values": {"sites": {"Nb1": {"Vzz_1e21_V_per_m2": -0.47, "asymmetry": 0.77, "Vzz_axis": "along b", "isotope": "93Nb", "quadrupole_coupling_size_MHz": 3.63, "highest_NQR_line_MHz": 0.576}, "Nb2": {"Vzz_1e21_V_per_m2": 0.54, "asymmetry": 0.57, "Vzz_axis": "at 88° to its shortest bond (to Mn)", "isotope": "93Nb", "quadrupole_coupling_size_MHz": 4.16, "highest_NQR_line_MHz": 0.675}, "Mn1": {"Vzz_1e21_V_per_m2": 0.9, "asymmetry": 0.05, "isotope": "55Mn", "quadrupole_coupling_size_MHz": 7.18, "highest_NQR_line_MHz": 2.15}, "Mn2": {"Vzz_1e21_V_per_m2": null}, "Mn3": {"Vzz_1e21_V_per_m2": -0.4, "asymmetry": 0.17, "isotope": "55Mn", "quadrupole_coupling_size_MHz": 3.2, "highest_NQR_line_MHz": 0.955}, "Ru": {"Vzz_1e21_V_per_m2": 0.95, "asymmetry": 0.86, "isotope": "101Ru", "quadrupole_coupling_size_MHz": 10.5, "highest_NQR_line_MHz": 2.85}}}, "ground_state": {"method": "r²SCAN", "program": "dft", "energy_above_hull_meV_per_atom": 87, "magnetic_order": "none"}, "notes_on_the_results": {"notes": ["In 10²¹ V/m², Vzz comes out as +0.26 (asymmetry 0.71) at Mn2. That isn't given as a value, since it changes much with the k-points.", "At Nb1, a coarser mesh of k-points changes the gradient by 22%.", "At Nb2, a coarser mesh of k-points changes the gradient by 22%.", "By Löwdin's projections, Nb1's d orbitals hold 4.30 electrons, and dxy + dx²−y² − (dxz + dyz)/2 − dz² is −0.01, with z along the axis of Vzz; Nb2's d orbitals hold 4.32 electrons, and dxy + dx²−y² − (dxz + dyz)/2 − dz² is 0.00, with z along the axis of Vzz. These counts move charge from anions to cations, so they compare only between sites with like neighbours, and to about 0.03 electron. A positive imbalance makes Vzz more positive, but uneven p orbitals, which aren't counted, often outweigh it.", "At Mn1, Mn3 and Ru, a coarser mesh of k-points may change the gradient by up to a quarter, or by 0.04 × 10²¹ V/m² where it is small.", "Where the asymmetry is near 1, Vzz's sign and axis say little."]}, "run_times": {"this_property": ["r²SCAN single point with electric field gradients, 2 runs (12 atoms): 13 s (540 k-points) and 22 s (1,125 k-points) on 16 vCPUs (AMD EPYC).", "r²SCAN single point (12 atoms, 540 k-points): 17 s on 16 vCPUs (AMD EPYC).", "Together these used 14 vCPU-minutes."]}}